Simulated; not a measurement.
{"formula": "CdSiP2", "space_group": "I-42d", "property": "the elastic constants, and the bulk, shear and Young's moduli", "method": {"name": "small strains, starting from the crystal as relaxed in BEEF-vdW", "program": "VASP 6.6.1", "run_in": "BEEF-vdW", "as_run": ["VASP strained the relaxed crystal, in BEEF-vdW."], "in_general": "The cell is strained slightly along each independent direction, its atoms are relaxed, and the elastic constants are read from the stresses, in the ground state's own method and magnetic order. The moduli are Hill's means for a dense polycrystal at 0 K. They say how a perfect crystal gives at first, and nothing of when it yields or breaks. Our DFT code, VASP or ABINIT gives the forces and stresses, and our own scripts fit the constants to them. Outside our DFT code they also relax the atoms, and they correct VASP's stress for its cutoff."}, "notes": ["VASP strained the relaxed crystal, in BEEF-vdW."], "values": {"bulk_modulus_in_GPa": 74, "shear_modulus_in_GPa": 39, "Young's_modulus_in_GPa": 99}, "structure": {"cell": {"a": 5.756, "c": 10.521}, "sites": [["Cd", "4a", 0, 0, 0], ["Si", "4b", 0, 0, 0.5], ["P", "8d", 0.2986, 0.25, 0.125]], "relaxed_in": "BEEF-vdW", "starting_structure": "a calculated one from the Open Quantum Materials Database"}, "notes_on_the_results": {"notes": ["Elastic constants in GPa (atoms relaxed under strains of about 1%, x along a and y in the plane of a and b): C₁₁ = 115, C₁₂ = 51.2, C₁₃ = 58.9, C₃₃ = 97.1, C₄₄ = 53.4, C₆₆ = 48.6.", "A polycrystal, by Hill's mean: bulk modulus 73.8 GPa, shear modulus 39.0 GPa, Young's modulus 99.4 GPa, Poisson's ratio 0.28."]}, "run_times": {"this_calculation": ["The learned potential PET-OMat, finite-difference Hessian to precondition DFT's relaxation, 4 runs (8 atoms): 8 to 9 s each on 4 vCPUs (AMD EPYC), summing to 33 s.", "VASP, BEEF-vdW relaxation in a fixed cell for the elastic constants, 4 runs (8 atoms, 5×5×5 k-mesh, 3 steps): 1.9 to 6.4 min each on 16 vCPUs, summing to 17 min.", "Together these used 4.5 vCPU-hours."]}}